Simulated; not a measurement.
{"formula": "Ba3CuSb2O9", "space_group": "C2/m", "property": "Mössbauer parameters", "of": {"nucleus": "121Sb"}, "method": {"name": "r²SCAN", "program": "dft", "known_error": "In our tests its isomer shifts missed 16 measured ones by 0.5 mm/s on average, and its quadrupole couplings missed 83 measured ones of various elements, three of them Sb's, by 10% in the median."}, "notes": ["The parameters are for atoms at rest. Velocities are for the γ ray of 37.13 keV. They are calculated without the U, on the structure and in the magnetic order that r²SCAN+U gave. The coupling is eQVzz, for the ground level's tabulated quadrupole moment Q of −543 mb (Stone, IAEA, INDC(NDS)-0833, 2021).", "The hyperfine field rests on the calculated magnetic order, leaves out its orbital and dipolar parts, and isn't given as a value. At Sb in Pd₂MnSb it was 15% too large (Phys. Rev. C 13, OSTI 7362589).", "The isomer shift is against InSb, from the density at the nucleus by a straight line that is fitted to the measured shifts of 16 sites. In our tests that line put InSb itself at +0.47 mm/s, and not at zero. How well it ranks similar crystals hasn't been tested.", "Spin–orbit coupling is left out, which can move the gradients at and beside Sb. In our tests it moved some heavy elements' by next to nothing, and Bi's in Bi₂Se₃ by over half.", "The gradients are those of the magnetic state, whose order, uneven filling of the orbitals or slight distortion can give a site a gradient or an asymmetry that the structure's symmetry forbids.", "Where the asymmetry is near 1, the signs and Vzz's axis say little.", "The remaining notes are on the crystal's structure and ground state.", "In our tests on ten oxides and oxychlorides of divalent Cu, the gap in r²SCAN with a U missed measured ones by 0.4 eV on average, and was from 1.0 too narrow to 0.4 too wide.", "r²SCAN+U can choose the wrong magnetic order, or give one to a crystal that really has none.", "With a U, an order of the d orbitals can distort a crystal far more than it really does."], "caution": "The crystal's structure or ground state is in some doubt; see the notes after the results.", "structure": {"cell": {"a": 9.91, "b": 5.827, "c": 7.113, "beta": 92.14}, "sites": [["Ba", "2a", 0, 0, 0], ["Ba", "4i", 0.3355, 0, 0.3451], ["Cu", "2c", 0, 0, 0.5], ["Sb", "4i", 0.3297, 0, 0.8282], ["O", "2b", 0, 0.5, 0], ["O", "4e", 0.25, 0.25, 0], ["O", "4i", 0.1596, 0, 0.6764], ["O", "8j", 0.093, 0.2588, 0.3219]], "relaxed_in": "r²SCAN+U (U = 3 eV on Cu)", "starting_structure": "a calculated one from the Alexandria database"}, "values": {"sites": {"Sb": {"isomer_shift_mm_per_s": 7.42, "quadrupole_coupling_mm_per_s": 2.28, "Vzz_1e21_V_per_m2": -5.21, "asymmetry": 0.96, "Vzz_axis": "along b", "contact_hyperfine_field_T": null}}}, "ground_state": {"method": "r²SCAN+U", "program": "dft", "energy_above_hull_meV_per_atom": 7, "magnetic_order": "antiferromagnetic"}, "notes_on_the_results": {"notes": ["At Sb the calculation gives a contact hyperfine field of size 4.5 T.", "By Löwdin's projections, Sb's valence shell holds 0.96 s and 1.78 p electrons, of which the p orbital along the axis of Vzz holds 0.60 electrons, and the two across it 0.59 each on average. These counts move charge from anions to cations, so they compare only between sites with like neighbours, and to about 0.03 electron. In our tests an imbalance of under 0.2 electron followed the gradient poorly. In a few test crystals an s electron was worth about −19 mm/s of shift, and a p electron +1.", "The remaining notes are on the crystal's structure and ground state.", "The crystal's relaxation began in space group P-3m1 with 15 atoms in the primitive cell, and didn't keep that symmetry.", "The crystal lies 7 meV per atom above another structure of this formula, one from the Materials Project in space group Cc.", "The electrons with a U may settle in several states, and this is the lowest that a search found in this cell."]}, "run_times": {"this_property": ["r²SCAN single point, 3 runs (30 atoms, spin-polarised): from 23 s (24 k-points) to 64 s (96 k-points) on 16 vCPUs (AMD EPYC), summing to 2.5 min.", "r²SCAN single point with electric field gradients (30 atoms, 96 k-points, spin-polarised): 54 s on 16 vCPUs (AMD EPYC).", "Together these used 54 vCPU-minutes."]}}